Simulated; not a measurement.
{"formula": "C10H12O4N2", "space_group": "P-1", "property": "spin–orbit splittings at the band edges", "method": {"name": "r²SCAN with spin–orbit coupling", "program": "dft", "known_error": "In our tests on 11 semiconductors with no atom heavier than tellurium, r²SCAN's split-off energies were typically 5% under the measured ones (in Carrier and Wei, arXiv:cond-mat/0403409), while its gaps are usually too narrow, and its spin splittings have had only one test against measurement (Sakano et al., arXiv:1205.3005)."}, "notes": ["The bands, and so the gap, were made self-consistent with spin–orbit coupling, with no atom moved.", "The crystal has an inversion, which with time reversal keeps every level twofold, so no band's spins are split.", "Coordinates of k are in the reciprocal axes of the conventional cell.", "The remaining notes are on the crystal's structure and ground state.", "In a crystal of molecules, the gap in r²SCAN+rVV10 was typically 35 to 45% narrower than by G₀W₀ in our tests."], "structure": {"cell": {"a": 4.862, "b": 6.234, "c": 7.993, "alpha": 82.6, "beta": 80.4, "gamma": 89.22}, "sites": [["C", "2i", 0.0203, 0.1946, 0.1224], ["C", "2i", 0.0732, 0.2978, 0.5784], ["C", "2i", 0.16, 0.5936, 0.3489], ["C", "2i", 0.1617, 0.0838, 0.66], ["C", "2i", 0.2327, 0.3936, 0.4267], ["H", "2i", 0.2292, -0.0246, 0.5638], ["H", "2i", 0.2367, 0.4287, 0.9586], ["H", "2i", 0.2844, 0.6655, 0.2303], ["H", "2i", 0.334, 0.1024, 0.7293], ["H", "2i", 0.4155, 0.3122, 0.3678], ["H", "2i", 0.4384, 0.2297, 0.0514], ["O", "2i", 0.0724, 0.013, 0.2218], ["O", "2i", 0.215, 0.7283, 0.8743], ["N", "2i", 0.2509, 0.2757, 0.0192]], "relaxed_in": "r²SCAN+rVV10", "starting_structure": "a measured one from the Crystallography Open Database"}, "values": {"r²SCAN_gap_without_the_coupling_eV": 4.42, "r²SCAN_gap_with_the_coupling_eV": 4.42, "valence_top_at": "zone-boundary point k = (0.5, 0, 0.5)", "conduction_bottom_at": "near k = (0.38, 0.1, 0.1)", "valence_spin_splitting_meV": 0, "valence_spin_splitting_coefficient_α_eV_Å": 0, "conduction_spin_splitting_meV": 0, "conduction_spin_splitting_coefficient_α_eV_Å": 0}, "ground_state": {"method": "r²SCAN+rVV10", "program": "dft", "energy_above_hull_meV_per_atom": 154, "magnetic_order": "none"}, "notes_on_the_results": {"notes": ["Without the coupling, neither edge is a threefold level that lies clear of the other bands, so no split-off energy is given.", "The remaining notes are on the crystal's structure and ground state.", "Its volume ends 8% smaller than in the measured structure from which it began. The calculation leaves out thermal and zero-point expansion."]}, "run_times": {"this_property": ["r²SCAN single point (28 atoms, 40 k-points): 11 s on 4 vCPUs (AMD EPYC).", "r²SCAN single point (28 atoms, 168 k-points): 11 s on 16 vCPUs (AMD EPYC).", "r²SCAN single point with band energies, 2 runs (28 atoms, 40 k-points): 8 s (bands at 22 k-points) and 11 s (bands at 154 k-points) on 16 vCPUs (AMD EPYC).", "r²SCAN+SOC single point with band energies (28 atoms, 40 k-points, with a search for the band edges over many further k-points): 12 s on 16 vCPUs (AMD EPYC).", "Together these used 12 vCPU-minutes."]}}